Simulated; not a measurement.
{"material": "amorphous Ge₄₈S₃₇Se₁₅", "family": "infrared chalcogenide glasses", "design": {"base": "Ge", "second": "S", "second_percent": 37, "third": "Se", "third_percent": 15, "fourth": null, "fourth_percent": 0}, "nominal_atomic_percent": {"Ge": 48.0, "S": 37.0, "Se": 15.0}, "method": "One cell of this glass, which learned potentials quenched from the melt and DFT then relaxed. One cell's values scatter about the glass's. The melts were cooled under a load, which was chosen to bring six trial glasses near their measured densities. So fast a quench leaves more disorder than a real glass has, and the composition may really crystallise or unmix. VASP then calculated the cells in r²SCAN+rVV10 at one k-point, without spin. A cell counts as relaxed if no force is over 0.15 eV/Å. A learned potential proposes how the ions follow a strain or a field, and directions in which it slides are pinned. That can leave one cell's modulus a fifth too high. The moduli are Voigt's averages, an upper bound. Neighbours are counted within 0.4 Å of the sum of their covalent radii but not across four-membered rings, and their means are over the atoms. The mean bond length averages each kind of bond's median. The formation energy is from the elements' crystals and molecules, whose runs had their own cutoff and k-meshes, with no correction. The electrons' responses are plain r²SCAN's. The spectrum is of independent electrons on a finer mesh, with the empty bands raised by HSE06's shift. Tauc's line is fitted where α is 100,000 to 400,000 per cm. The index is at 1550 nm, from that spectrum alone. The index leaves out the defects' absorption, below the Tauc gap or under 0.25 eV in r²SCAN. A nearly gapless cell's index can be a fifth from the others'.", "check_against_measurements": {"summary": "Against measurements on chalcogenide films and glasses, this method's mean error, and its root-mean-square error in a change, were: density 3% low and 4% (32 cases, and 1 with no value); Young's modulus 14% low and 20% (32 cases); index 7% high and 11% (18 cases); dielectric constant κ 4% high and 24% (8 cases, and 2 with no value); Tauc gap 22% low and 29% (27 cases). Over amorphous materials of all sorts, they were 1% high and 2% for 50 bond lengths, and 1% high and 13% for 53 coordination numbers. Between like materials the Tauc gap did no better than predicting no change. There were too few cases to judge dielectric constant κ. No formation energy or thermal conductivity was compared.", "properties": {"density": {"bar": "met", "least_change_taken_as_resolved": "10%"}, "Young's modulus": {"bar": "missed, with an error in a change of 20%, against a bar of 13% and 44% for predicting no change", "least_change_taken_as_resolved": "22%"}, "refractive index": {"bar": "missed, with an error in a change of 11%, against a bar of 3.5% and 22% for predicting no change", "least_change_taken_as_resolved": "13%"}, "mean bond length": {"bar": "missed, with an error in a change of 2.7% among films, against a bar of 2% and 22% for predicting no change", "least_change_taken_as_resolved": "4%"}, "mean coordination number": {"bar": "missed, with an error in a change of 13% (15% among films), against a bar of 10% and 69% for predicting no change", "least_change_taken_as_resolved": "17%"}}, "failed": {"Tauc gap, between like materials": "an error in a change of 29%, against a bar of 9% and 24% for predicting no change"}}, "atoms_in_the_cell": {"Ge": 48, "S": 37, "Se": 15}, "density_g_per_cm3": 3.892, "youngs_modulus_gpa": 28.543, "mean_coordination": 2.94, "mean_bond_length_angstrom": 2.399, "formation_energy_ev_per_atom": -0.163, "bulk_modulus_gpa": 21.322, "shear_modulus_gpa": 11.177, "failures": [], "structure_from_the_learned_potential": {"cubic_cell_side_angstrom": 13.541, "positions_angstrom": {"Ge": [[2.922, 3.957, 1.054], [5.218, 10.481, 1.214], [5.554, 5.984, 1.875], [8.859, 9.775, 13.482], [0.956, 0.483, 6.515], [3.377, 5.27, 12.581], [13.006, 3.162, 3.9], [11.409, 6.314, 9.0], [7.699, 13.268, 1.529], [11.995, 0.118, 9.467], [3.79, 7.61, 7.23], [3.451, 4.814, 9.175], [7.391, 8.115, 7.547], [11.618, 11.194, 6.645], [13.367, 0.963, 1.27], [10.284, 12.838, 12.773], [7.256, 5.221, 10.352], [5.689, 12.324, 10.935], [13.256, 4.564, 9.14], [3.084, 13.537, 9.603], [13.046, 9.139, 4.146], [6.834, 4.25, 6.535], [1.106, 6.579, 2.304], [11.099, 2.814, 11.945], [1.889, 10.548, 10.707], [13.291, 12.599, 3.196], [2.481, 12.251, 7.603], [4.554, 11.075, 6.667], [12.965, 5.25, 0.365], [10.089, 6.365, 11.06], [8.127, 11.203, 6.222], [0.391, 7.535, 6.565], [0.674, 9.757, 0.962], [4.546, 13.284, 3.389], [1.857, 6.984, 11.529], [8.739, 1.865, 9.23], [8.268, 4.402, 2.016], [8.07, 1.942, 2.632], [9.722, 6.587, 7.19], [9.046, 2.459, 4.892], [5.621, 8.679, 4.435], [10.859, 4.215, 1.582], [6.689, 0.259, 12.859], [8.243, 11.873, 10.006], [1.039, 2.619, 7.879], [4.709, 2.209, 1.269], [11.239, 5.223, 5.654], [13.063, 7.962, 11.463]], "S": [[9.19, 4.508, 11.887], [11.779, 5.415, 3.396], [6.102, 8.391, 2.277], [3.222, 5.429, 2.722], [5.166, 6.8, 5.433], [8.411, 4.652, 4.503], [11.325, 7.342, 12.738], [5.246, 6.354, 13.116], [9.926, 10.972, 11.492], [11.716, 8.272, 5.655], [5.012, 6.317, 8.838], [6.506, 11.913, 2.874], [5.127, 0.788, 9.74], [2.118, 8.091, 0.782], [0.794, 3.307, 1.284], [12.353, 13.509, 7.068], [1.09, 0.716, 4.258], [6.74, 10.444, 13.026], [2.755, 12.386, 11.559], [1.578, 6.133, 9.301], [7.694, 9.15, 5.276], [8.53, 4.793, 8.183], [1.158, 10.706, 8.578], [13.48, 5.265, 6.263], [1.417, 7.997, 4.273], [5.17, 9.416, 8.035], [8.866, 0.854, 12.078], [11.495, 2.017, 2.298], [9.501, 13.223, 8.666], [4.048, 10.235, 4.635], [13.533, 11.101, 5.122], [6.306, 12.472, 6.495], [6.241, 2.502, 13.23], [3.974, 0.145, 1.099], [3.729, 3.693, 11.047], [12.389, 8.339, 9.372], [11.124, 2.4, 9.53]], "Se": [[9.873, 12.125, 5.011], [1.176, 1.38, 9.954], [1.686, 11.56, 1.976], [3.255, 3.41, 7.325], [8.079, 7.583, 10.686], [3.38, 8.786, 11.086], [13.397, 10.281, 12.16], [12.494, 0.105, 12.582], [8.839, 10.087, 8.257], [5.736, 2.129, 3.49], [11.244, 2.769, 5.869], [12.139, 9.13, 1.968], [13.279, 4.081, 11.669], [7.659, 1.854, 6.738], [9.742, 11.981, 1.394]]}}, "structure_relaxed_by_dft": {"cubic_cell_side_angstrom": 13.57, "positions_angstrom": {"Ge": [[2.957, 3.95, 1.101], [5.201, 10.506, 1.258], [5.684, 5.939, 2.1], [8.792, 9.803, 0.011], [1.1, 0.559, 6.429], [3.52, 5.342, 12.731], [13.304, 2.993, 3.852], [11.245, 6.315, 9.019], [7.682, 13.306, 1.517], [12.28, 0.075, 9.445], [3.846, 7.622, 7.253], [3.26, 4.948, 9.229], [7.484, 8.059, 7.549], [11.717, 11.284, 6.579], [13.478, 1.036, 1.16], [10.272, 12.826, 12.773], [7.136, 5.131, 10.285], [5.53, 12.431, 10.87], [13.313, 4.883, 8.847], [2.938, 0.045, 9.493], [13.098, 9.095, 4.085], [6.771, 4.09, 6.48], [1.167, 6.537, 2.445], [11.157, 2.858, 11.917], [2.06, 10.479, 10.848], [13.305, 12.57, 2.99], [2.448, 12.148, 7.537], [4.644, 11.038, 6.837], [12.66, 5.621, 0.213], [9.961, 6.386, 11.109], [8.205, 11.171, 6.265], [13.477, 8.077, 6.986], [0.765, 9.757, 0.864], [4.576, 13.328, 3.448], [2.034, 7.291, 12.312], [8.85, 1.66, 9.338], [8.304, 4.386, 2.077], [8.132, 1.922, 2.646], [9.619, 6.443, 7.174], [9.105, 2.411, 4.918], [5.701, 8.681, 4.476], [10.89, 4.331, 1.728], [6.676, 0.229, 12.852], [8.248, 11.737, 9.939], [0.818, 2.794, 7.711], [4.736, 2.212, 1.236], [11.231, 5.239, 5.638], [13.139, 7.536, 11.274]], "S": [[9.142, 4.419, 11.766], [11.786, 5.602, 3.451], [6.09, 8.417, 2.292], [3.283, 5.319, 2.866], [5.327, 6.776, 5.486], [8.396, 4.591, 4.536], [11.09, 7.353, 12.815], [5.582, 6.007, 13.345], [9.91, 10.905, 11.594], [11.531, 8.44, 5.482], [4.986, 6.271, 8.865], [6.526, 11.975, 2.937], [4.992, 0.883, 9.725], [2.364, 8.157, 0.947], [0.816, 3.328, 1.311], [12.511, 0.007, 6.995], [1.006, 0.737, 4.095], [6.682, 10.523, 13.047], [2.816, 12.492, 11.518], [1.5, 6.363, 9.334], [7.796, 9.148, 5.257], [8.435, 4.662, 8.133], [1.227, 10.639, 8.764], [13.367, 5.686, 6.486], [1.449, 8.017, 4.248], [5.304, 9.36, 8.131], [8.866, 0.869, 12.173], [11.65, 2.098, 2.305], [9.627, 13.104, 8.739], [4.128, 10.212, 4.772], [13.56, 11.147, 4.957], [6.406, 12.439, 6.632], [6.248, 2.49, 13.207], [3.997, 0.135, 1.143], [3.637, 3.801, 11.101], [12.119, 8.411, 8.974], [11.193, 2.301, 9.515]], "Se": [[9.888, 12.205, 5.035], [1.067, 1.545, 9.864], [1.748, 11.584, 1.869], [3.126, 3.537, 7.373], [7.901, 7.511, 10.654], [3.658, 8.832, 11.304], [13.569, 10.072, 12.129], [12.482, 0.008, 12.575], [9.018, 10.002, 8.226], [5.776, 2.141, 3.485], [11.323, 2.774, 5.832], [12.267, 9.113, 1.856], [13.143, 4.332, 11.723], [7.757, 1.723, 6.734], [9.741, 12.032, 1.408]]}}, "run_times": ["melt and quench on a learned NEP in LAMMPS, and an anneal on PET-MAD-S 1.6, 6 runs (100 atoms): 800 to 1,559 s each on 4 vCPUs (AMD EPYC, Intel Xeon).", "r²SCAN+rVV10 relaxation in VASP, 6 runs (100 atoms): 234 to 1,192 s each on 16 vCPUs (AMD EPYC, Intel Xeon).", "r²SCAN response to a field in VASP, 4 runs (100 atoms): 1,497 to 2,212 s each on 16 vCPUs (AMD EPYC, Intel Xeon).", "r²SCAN+rVV10 force constants in VASP, 4 runs (100 atoms): 414 to 851 s each on 16 vCPUs (AMD EPYC, Intel Xeon).", "r²SCAN+rVV10 elastic constants in VASP, 6 runs (100 atoms): 574 to 1,277 s each on 16 vCPUs (AMD EPYC, Intel Xeon).", "HSE06 levels in VASP, 4 runs (100 atoms): 125 to 356 s each on 16 vCPUs (AMD EPYC, Intel Xeon).", "r²SCAN optical spectrum in VASP, 4 runs (100 atoms): 404 to 460 s each on 16 vCPUs (AMD EPYC, Intel Xeon)."]}